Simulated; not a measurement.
{"property": "capture of carriers at a defect's level", "host": "α-quartz SiO₂", "formula": "SiO2", "space_group": "P3_221", "defect": "a vacancy of O", "symbol": "v_O", "level": "(+2/+1)", "series": ["Capture at the levels of v_O in α-quartz SiO₂", "Capture at the (+2/+1) level of v_O in α-quartz SiO₂, alone and with a neighbouring defect", "Capture at the (+2/+1) level of defects on a site of O in α-quartz SiO₂", "Capture at the (+2/+1) level of a vacancy on an anion's site, in several hosts"], "method": "Every value is calculated by DFT, and not measured, in our plane-wave PAW DFT code. Each is under its method's name: the screened hybrid HSE06; DD-r²SCAN, which is r²SCAN with a share of 1/ε∞ = 0.417 of unscreened exact exchange; the middle-range hybrid HISS; or plain r²SCAN, whose gap is too narrow. The cell has 144 sites, on r²SCAN's lattice, with one mean-value k-point and smooth cutoffs centred on 510 eV (HSE06 and HISS) and 540 eV (DD-r²SCAN and r²SCAN). Each charge's start came from a search of many sites, shapes and spins in r²SCAN and HSE06, on an earlier build. HSE06 relaxed those starts. To find two states that a downhill path joins, one charge's structure is then given the other charge and relaxed. Each method relaxed both states at those spins, and followed each along the line through the minima, with closed shells kept unpolarised. Lower electronic states were searched for at both minima's structures, and not at the other points. The points take a looser SCF tolerance than the default, which moved a test's energy by under 0.2 meV. Where the carrier leaves its orbital on the defect, the difference of the two curves is extended as a straight line. Levels have Kumagai and Oba's correction (Phys. Rev. B 89, 195205), and count from that method's own band edges. The ions beyond the cell are added, as a second vibration that a point charge displaces, to the relaxation energies, Huang–Rhys factors, light, barriers and cross-sections. Cross-sections follow Alkauskas, Yan and Van de Walle (Phys. Rev. B 90, 075202), on each method's anharmonic curves. All take HSE06's electron–phonon coupling with the bands within 26 meV of the edge, uncorrected for the cell's charge, and a point charge's Sommerfeld factor at HSE06's harmonic mean mass. That analysis is by our own code. There is no spin–orbit coupling, dispersion term, vibrational entropy or narrowing of the gap by vibrations.", "lab_check": {"result": "This kind missed most of the marks that were set before it was compared with measurements. Only its levels passed. The figures are HSE06's, mostly for Si, Ge and GaN, and no gate oxide or silicon nitride was checked.", "levels": "Passed in HSE06 and DD-r²SCAN, and missed in the other two. 55 of 57 were found, and missed by 0.13 eV on average (10% of the gap), and by up to 0.67. DD-r²SCAN's missed by 0.13, HISS's by 0.18 and r²SCAN's by 0.28. Differences within a host missed by 0.14 eV, which is 90% of their mean size, though those over 0.2 eV had the right sign in 93% of pairs. The only three in oxides (Ga₂O₃ and ZnO) were all about 0.4 eV too shallow (34 to 71% of their depth). HSE06's gaps of GaN and AlN are 8% too narrow, and the other hybrids' 5 to 16% too wide. Oxides' gaps may be further off.", "relaxation_energies": "Missed. 20 were too large by 0.17 eV on average (53% of the measured mean), as an offset and not a factor, and the other hybrids' were larger still. In GaN about 0.07 eV of that comes from how the measured ones are defined. Changes within a host were good to 28%, and those over 0.1 eV had the right sign in 96% of pairs. Ten phonon energies were 37% too low, largely as they leave out the ions beyond the cell.", "light": "Missed. All 16 energies were too low, by 0.45 eV on average (17%; DD-r²SCAN's missed by 12% and HISS's by 11%) and by up to 1.3 in ZnO, though changes over 0.2 eV within a host all had the right sign. Ten widths in GaN were within 11% on average, but their order was unreliable.", "cross_sections": "Missed badly. 30 of 44 got a value. The 16 that release under three times their relaxation energy were off by a median factor of 10, and by up to 10⁵. The other 14 were off by a median factor of about 6,000, and by up to 10¹⁰ or more, nearly all too low, as were all 7 at attractive centres.", "barriers": "Missed. The cross-sections' own had a value for only 11, which missed by 0.02 eV on average, or as much as their size. Of the 16 classical barriers on the curves, 8 were under 0.1 eV, and the rest were 0.12 to 2.3 eV. So a high barrier or a small cross-section here doesn't show that the real capture is slow."}, "known_error": "A random sample, of 69 levels of 25 defects, was repeated in HSE06 in a cell about twice as large, at one k-point. In gaps over 2 eV the levels moved by 0.3% of the gap on average, the relaxation energies by 1.5% of their mean and the barriers by 5% of theirs. In narrower gaps those were 1.3%, 7% and 27%, the last mostly in a few cases. Cross-sections typically moved under twofold, but at worst by over 10⁵ (in Ge). By the later, fuller set of those repeats, about one in nine distances between the minima, and one in seven Huang–Rhys factors, moved by 10% or more. Searching 26 crossings in all coordinates changed their barriers by about 20% of their mean, and lowered 5 by over 0.1 eV. In a small cell, VASP's HSE06 repeated 172 sums of the two relaxation energies to 0.3% of their mean in the wider gaps, and to 0.5% in the narrower. In one more it ended in another electronic state, and was 55% higher. A barrier that rests on an extended curve is rough. Searching 61 defects again, with three times the random moves, found a lower state at 7 of their 183 stable charges (4%).", "definitions": "Q is the mass-weighted distance along the straight line from the higher charge's minimum (x = 0) to the lower's (x = 1). A charge's relaxation energy is its energy at the other's structure above its own minimum. Its phonon energy is from the cell's curvature along Q about that minimum, and its Huang–Rhys factor counts the phonons in its relaxation. A barrier on the curves is the least classical energy at which the two states meet, with the carrier at its band's edge. Tunnelling or a crossing off the line can make a real activation energy far lower, and a repulsive centre's field adds to it. Marcus's is (released − λ)²/4λ, for the mean relaxation energy λ, where the two are within twofold. A capture is inverted if it releases more than the final charge's relaxation energy. Light's energies are vertical ones, between the level and that band's edge. They're given where they lie in the gap and both charges keep the carrier on the defect, and don't show that it glows. A width is at half height, for a Gaussian. It takes one vibration along the line for all those in the cell, and so is narrower than they would give wherever soft and stiff ones both take part. A cross-section is for direct capture by many phonons alone, into one final structure, and is the coefficient over √(3kT/m), with the density-of-states mass. It leaves out capture through excited or hydrogen-like states, other vibrations, Auger capture and light, so a real one can be far larger. The carrier is taken to be in its band, though many oxides trap holes by themselves. A host's atom between the sites, with an empty site beside it, has sometimes just swung aside by about 1 Å, with its bonds whole. A small v is a vacancy.", "notes_with_values_in_HSE06_unless_they_name_another_method": ["Some of these results are doubtful; see the notes after them."], "band_gap_eV": {"HSE06": 7.82, "DD-r²SCAN": 10.58, "HISS": 8.97, "r²SCAN": 6.61}, "level_above_valence_band_eV": {"HSE06": 3.29, "DD-r²SCAN": 4.93, "HISS": 4.01, "r²SCAN": 2.34}, "distance_between_the_minima_u½Å": {"HSE06": 3.98, "DD-r²SCAN": 4.37, "HISS": 4.21, "r²SCAN": 4.01}, "longest_move_of_an_atom_Å": {"HSE06": 0.62, "DD-r²SCAN": 0.64, "HISS": 0.63, "r²SCAN": 0.63}, "part_of_each_relaxation_energy_from_ions_beyond_the_cell_eV": 0.33, "states": [{"charge": 2, "net_spin_μB": 0, "structure_in_HSE06": "One Si lies between the sites, with 4 O at 1.58 to 1.81 Å. A 2-fold site of O is empty, 3.00 Å from the Si. A 4-fold site of Si is empty, 1.39 Å from the Si. The two empty sites are 1.62 Å apart.", "relaxation_energy_eV": {"HSE06": 2.28, "DD-r²SCAN": 2.43, "HISS": 2.41, "r²SCAN": 2.19}, "phonon_energy_meV": {"HSE06": 32, "DD-r²SCAN": 31, "HISS": 31, "r²SCAN": 31}, "Huang_Rhys_factor": {"HSE06": 64.0, "DD-r²SCAN": 71.0, "HISS": 69.0, "r²SCAN": 62.0}}, {"charge": 1, "net_spin_μB": 1, "structure_in_HSE06": "One Si lies between the sites, with 4 O at 1.58 to 1.82 Å. A 2-fold site of O is empty, 3.02 Å from the Si. A 4-fold site of Si is empty, 1.41 Å from the Si. The two empty sites are 1.62 Å apart.", "relaxation_energy_eV": {"HSE06": 2.81, "DD-r²SCAN": 3.05, "HISS": 3.07, "r²SCAN": 2.74}, "phonon_energy_meV": {"HSE06": 46, "DD-r²SCAN": 43, "HISS": 44, "r²SCAN": 45}, "Huang_Rhys_factor": {"HSE06": 57.0, "DD-r²SCAN": 66.0, "HISS": 65.0, "r²SCAN": 56.0}}], "electron_capture": {"reaction": "v_O(+2) + e⁻ → v_O(+1)", "centre": "attractive", "energy_released_eV": {"HSE06": 4.53, "DD-r²SCAN": 5.65, "HISS": 4.96, "r²SCAN": 4.27}, "barrier_rests_on_an_extended_curve_in": "HISS", "barrier_on_the_curves_eV": {"HSE06": "not found, as the level stops moving", "DD-r²SCAN": "not found, as the level stops moving", "r²SCAN": "not found, as the level stops moving"}, "Marcus's_barrier_eV": {"HSE06": 0.39, "DD-r²SCAN": 0.77, "HISS": 0.45, "r²SCAN": 0.33}, "emitted_light_eV": {"HSE06": 1.72, "DD-r²SCAN": 2.59, "HISS": 1.89, "r²SCAN": 1.53}, "absorbed_light_that_frees_the_carrier_eV": {"HSE06": 6.82, "DD-r²SCAN": 8.08, "HISS": 7.37, "r²SCAN": 6.45}, "doubts_on_the_cross_section": "An attractive centre often captures much faster through its hydrogen-like states.", "direct_multiphonon_cross_section_at_300_K_cm²": {"HISS": 5.4e-15}, "in_HSE06": {"coupling_eV_per_u½Å": 0.08, "coupling_taken_at": "v_O(+1)", "Sommerfeld_factor_at_300_K": 51.0}}, "hole_capture": {"reaction": "v_O(+1) + h⁺ → v_O(+2)", "centre": "repulsive", "energy_released_eV": {"HSE06": 3.29, "DD-r²SCAN": 4.93, "HISS": 4.01, "r²SCAN": 2.34}, "barrier_on_the_curves_eV": {"r²SCAN": 0.0}, "Marcus's_barrier_eV": {"HSE06": 0.05, "DD-r²SCAN": 0.44, "HISS": 0.15, "r²SCAN": 0.0}, "emitted_light_eV": {"HSE06": 1.01, "DD-r²SCAN": 2.5, "HISS": 1.6, "r²SCAN": 0.15}, "its_width_at_0_K_eV": {"HSE06": 0.73, "DD-r²SCAN": 0.74, "HISS": 0.74}, "absorbed_light_that_frees_the_carrier_eV": {"HSE06": 6.1, "DD-r²SCAN": 7.99, "HISS": 7.09, "r²SCAN": 5.08}, "doubts_on_the_cross_section": "In HSE06 the curves cross close to the minimum at which the coupling was taken, where a coupling that is linear in the move vanishes, so the cross-section may be off tenfold or more, mostly by being too small. A point charge overstates the repulsion of so heavy or weakly screened a carrier.", "direct_multiphonon_cross_section_at_300_K_cm²": {"HSE06": "under 1e-24", "DD-r²SCAN": "under 1e-24", "HISS": "under 1e-24"}, "in_HSE06": {"coupling_eV_per_u½Å": 0.0075, "coupling_taken_at": "v_O(+1)", "Sommerfeld_factor_at_300_K": 4.2e-10}}, "agreement_between_methods": {"the_level_lies": {"in the gap's lower half": "HSE06, DD-r²SCAN, HISS and r²SCAN"}, "the_electron's_capture_is": {"inverted": "HSE06, DD-r²SCAN, HISS and r²SCAN"}, "the_hole's_capture_is": {"inverted": "HSE06, DD-r²SCAN, HISS and r²SCAN"}, "range_of_λ_among_the_hybrids_as_percent_of_its_mean": 7}, "atoms_in_HSE06": {"orbital_that_takes_the_carrier": "By Löwdin's projections at x = 0.5 and one k-point, which can make like atoms differ, it has 68% on Si2 (mostly p), 8% on O5 (mostly p), 6% on O6 (mostly p) and 5% on O7 (mostly p), and 1% on the half of the atoms that is furthest from the defect.", "bonds_and_near_distances_that_change_most_Å_from_+2_to_+1": ["Si1–Si2 4.972 → 4.452", "Si2–O5 1.534 → 1.622", "Si2–O7 1.548 → 1.617", "O6–Si2 1.557 → 1.624", "Si4–O6 1.670 → 1.613", "Si5–O7 1.660 → 1.608", "Si3–O5 1.649 → 1.607"], "shortest_distances_between_a_vacancy's_neighbours_Å": ["Si–Si 4.97 → 4.45 (3.06 in the perfect crystal)"], "columns": "atom | place at x = 0, in Å from the defect's middle | move to x = 1, in Å | moments at x = 0 and 1, in μB | Bader charges likewise", "nearest_atoms": ["Si1 | -0.88 0.62 -0.98 | 0.00 0.00 -0.02 | 0.00 0.01 | 3.33 3.33", "O1 | -1.24 1.25 0.42 | 0.00 0.01 -0.03 | 0.00 0.00 | -1.67 -1.68", "O2 | -1.25 -0.91 -1.06 | -0.02 0.01 -0.03 | 0.00 0.00 | -1.66 -1.67", "O3 | 0.64 0.82 -1.43 | 0.00 0.00 -0.03 | 0.00 0.00 | -1.66 -1.67", "O4 | -1.81 1.59 -2.20 | 0.00 0.01 -0.02 | 0.00 0.00 | -1.70 -1.70", "Si2 | 1.55 -2.59 1.92 | -0.10 0.58 -0.20 | 0.00 0.69 | 3.28 2.55", "O5 | 0.28 -2.45 2.76 | 0.12 -0.07 0.08 | 0.00 0.08 | -1.66 -1.67", "O6 | 1.50 -3.13 0.46 | 0.00 0.06 0.03 | 0.00 0.07 | -1.64 -1.68", "O7 | 2.90 -2.11 2.52 | 0.01 0.14 -0.10 | 0.00 0.06 | -1.65 -1.68", "Si4 | 2.50 -4.30 -0.19 | -0.04 0.07 0.09 | 0.00 0.01 | 3.35 3.35", "Si5 | 4.02 -2.48 3.68 | -0.10 0.04 -0.10 | 0.00 0.01 | 3.35 3.35"]}, "curves_in_HSE06": {"columns": "x | Q in u½Å | the cell's energy in eV above its own minimum, of v_O(+2) | of v_O(+1). Brackets mark a point that the curve leaves out, as one charge's electrons are changing their state there or before it, and a dash one that wasn't obtained.", "points": ["-1.01 | -4.02 | 2.592 | –", "-0.76 | -3.03 | 1.412 | –", "-0.52 | -2.08 | 0.629 | –", "-0.28 | -1.11 | 0.164 | (2.115)", "0.00 | 0.00 | 0.000 | (2.477)", "0.17 | 0.66 | 0.051 | 2.048", "0.33 | 1.33 | 0.199 | 1.439", "0.50 | 1.99 | 0.446 | 0.871", "0.67 | 2.65 | 0.808 | 0.412", "0.83 | 3.32 | 1.304 | 0.108", "1.00 | 3.98 | 1.952 | 0.000", "1.19 | 4.75 | 2.893 | 0.151", "1.38 | 5.50 | 3.999 | 0.600", "1.58 | 6.30 | 5.306 | 1.386", "1.81 | 7.20 | (6.820) | 2.567"]}, "host_crystal": {"primitive_cell_Å": ["4.9192 0.0000 0.0000", "-2.4596 4.2602 0.0000", "0.0000 0.0000 5.4160"], "supercell_matrix": [[-2, 1, 0], [-2, -3, 0], [2, 1, 2]], "nearest_image_Å": 13, "means_over_directions_in_r²SCAN": {"optical_permittivity": 2.4, "static_permittivity": 4.5, "mean_longitudinal_optical_phonon_meV": 124}, "masses_of_one_band_and_valley_in_HSE06": {"electron": {"density_of_states": 0.49, "harmonic_mean": 0.49}, "hole": {"density_of_states": 4.2, "harmonic_mean": 3.0}}}, "notes_on_the_results": {"notes_with_values_in_HSE06_unless_they_name_another_method": ["v_O(+1) is never the lowest charge (a negative U), by at least 0.81 eV: +2 and 0 are equal at 2.48 eV from the valence band's edge.", "When the lowest v_O(+2) was given an electron, it relaxed to a state 0.37 eV above the lowest v_O(+1).", "In HSE06, DD-r²SCAN and r²SCAN the level stops moving along the line before it reaches the conduction band. An excited state, which an extended curve may follow, or other motions could still take it there, so this doesn't show that electrons are captured slowly.", "In HSE06, DD-r²SCAN, HISS and r²SCAN the carrier changes its orbital on the defect between the minima. The curves keep to one orbital, so barriers beyond that change are less sure.", "In HSE06, DD-r²SCAN, HISS and r²SCAN an atom moves by over 0.6 Å, so one straight vibration describes the change only roughly.", "A level that involves a strongly relaxed state can depend on the cell. "]}, "run_times": ["HSE06 relaxation and search for lower electronic states in our DFT code, 4 runs (143 atoms): 19 to 35 s each on one H200.", "HSE06 in our DFT code: both charges' relaxations, the points of both curves, and the searches for lower electronic states (143 atoms): 102 s on one H200.", "HSE06 relaxation of the perfect supercell, and band edges in the primitive cell, in our DFT code (144 atoms): 15 s on one H200.", "HSE06 electron–phonon couplings with the band edges in our DFT code (143 atoms): 93 s on one H200.", "DD-r²SCAN in our DFT code: both charges' relaxations, the points of both curves, and the searches for lower electronic states (143 atoms): 281 s on one H200.", "DD-r²SCAN relaxation of the perfect supercell, and band edges in the primitive cell, in our DFT code (144 atoms): 14 s on one H200.", "HISS in our DFT code: both charges' relaxations, the points of both curves, and the searches for lower electronic states (143 atoms): 251 s on one H200.", "HISS relaxation of the perfect supercell, and band edges in the primitive cell, in our DFT code (144 atoms): 24 s on one H200.", "r²SCAN in our DFT code: both charges' relaxations, the points of both curves, and the searches for lower electronic states (143 atoms): 381 s on 32 vCPUs (AMD EPYC).", "r²SCAN relaxation of the perfect supercell, and band edges in the primitive cell, in our DFT code (144 atoms): 10 s on 32 vCPUs (AMD EPYC)."]}